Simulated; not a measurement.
{"formula": "BaNiAgP", "space_group": "P4/nmm", "property": "orbital make-up of the electronic states", "method": {"name": "r²SCAN, with Löwdin's projections of the states", "program": "our DFT code", "known_error": "In our tests on 61 crystals, our DFT code and VASP agreed within 0.05 eV on a centre and 1 point on a share nine times in ten, but another choice of orbitals often changes a share by 10 to 60% of itself, and typically moves a centre by 0.1 eV, or by 0.3 for an early metal's d and 0.7 for a metal's p."}, "notes": ["Our DFT code projects the states on free atoms' orbitals, made orthogonal by Löwdin's method, and our own script averages over energy, so counts and shares are approximate.", "A shell's centre is the mean energy of the middle 80% of its filled states, over all its element's atoms, and its marks are the means around their 10% and 90% points. Its count includes its share of the bonds, so a formally empty shell has one too.", "Energies are from the Fermi level, and states are counted down to −12 eV, or −17 for Ba 5p and P 3p. A shell may have gaps between its marks, so its centre is a mean and needn't be a level. Weight in a distant band can pull a mark far out, and the centre too.", "Densities of states are of both spins, and are converged to about 5%, except beside narrow peaks and in dips. Those at the Fermi level are averaged over about 0.1 eV, so beside a steep edge they take in its tail.", "The rest of the states lies in shells that aren't named, such as most elements' outer s, or in no orbital, as between the atoms. Most metals' empty p shells aren't projected on, so their neighbours' counts and shares take in part of that weight.", "The empty d shell of Ba is projected on for the shares, and not for the counts.", "The d shell of Ba is wide enough to take in part of the neighbours' states, so its weight at the Fermi level can be too high.", "These states are calculated without spin–orbit coupling, which would split Ba 5p."], "values": {"filled_shells": {"Ba 5p": {"electrons_per_atom": 6.0, "centre_eV": -13.97, "lower_mark_eV": -14.5, "upper_mark_eV": -13.1}, "Ni 3d": {"electrons_per_atom": 8.9, "centre_eV": -2.4, "lower_mark_eV": -4.3, "upper_mark_eV": -0.8}, "Ag 4d": {"electrons_per_atom": 9.9, "centre_eV": -4.71, "lower_mark_eV": -5.7, "upper_mark_eV": -3.8}, "P 3p": {"electrons_per_atom": 4.3, "centre_eV": -3.91, "lower_mark_eV": -5.9, "upper_mark_eV": -0.9}}, "states_at_the_fermi_level_per_eV_per_atom": 0.56, "mean_states_per_eV_per_atom_in_ranges_from_the_fermi_level": {"−1.5 to 0 eV": 0.53, "−0.3 to 0 eV": 0.72, "0 to 0.3 eV": 0.54, "0 to 1.5 eV": 0.45}, "shares_at_the_fermi_level_percent": {"Ni 3d": 34, "Ba 5d": 22, "P 3p": 22, "Ag 4d": 1, "the rest": 21}, "states_at_the_fermi_level_per_eV_per_atom_of_its_element": {"Ba 5d": 0.49, "Ni 3d": 0.76, "Ag 4d": 0.025, "P 3p": 0.48}}, "structure": {"origin_choice": 2, "cell": {"a": 3.912, "c": 11.598}, "sites": [["Ba", "2c", 0.25, 0.25, 0.2428], ["Ni", "2a", 0.75, 0.25, 0], ["Ag", "2b", 0.75, 0.25, 0.5], ["P", "2c", 0.25, 0.25, 0.9034]], "relaxed_in": "r²SCAN", "starting_structure": "a calculated one from the Alexandria database"}, "ground_state": {"method": "r²SCAN", "program": "our DFT code", "energy_above_hull_meV_per_atom": 126, "magnetic_order": "none"}, "notes_on_the_results": {"notes": ["Within 1.5 eV of the Fermi level the density of states, per eV and atom and averaged over about 0.1 eV, is highest (0.83) at the lower end of that range. Within 1.5 eV of the Fermi level it is lowest (0.17) at −1.15 eV."]}, "run_times": {"this_property": ["Our DFT code, r²SCAN single point with density of states, 2 runs (8 atoms, 243 k-points, 1,734-point k-mesh for the density of states): 16 to 21 s each on 16 vCPUs.", "Of these, the runs added for the analysis of the shells (methods run: r²SCAN) used 4.3 vCPU-minutes.", "Of these, the runs added for the analysis of the Fermi level (methods run: r²SCAN) used 5.6 vCPU-minutes.", "A calculation may also rest on runs that weren't added for it."]}}